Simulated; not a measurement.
{"formula": "SiO2", "space_group": "P3_221", "property": "point defect", "of": {"defect": "Y on Si's site"}, "method": {"name": "HSE06 supercell at one k-point, with the atoms relaxed from where r²SCAN left them after a search in PBEsol, and corrected for its size", "program": "VASP 6.6.1, with our DFT code for the band gap and the permittivities, and pydefect 0.10.1 for the correction", "known_error": "This sort of defect wasn't checked systematically, but donors' levels deeper than 0.1 eV were 0.3 eV from measured ones on average, and anion vacancies' 0.5 eV; those tests had no relaxation in the hybrid. This method failed a later check on impurities of many sorts, though it would have passed without the cases in Ge. It missed 11 of 52 measured levels, and we allowed at most a fifth. With each missed one put at a band edge, it was off by 17% of the gap on average, and a guess of mid-gap by 24%. That leaves out 54 more, which it hadn't settled or hadn't been run for. Of the 33 in hosts other than Ge it missed 2, and was off by 9%, against that guess's 24%."}, "notes": ["Charges from +3 to −1 were calculated, in a supercell of 72 atoms whose images lie 9.8 Å apart. There, at one mean-value k-point, away from Γ, VASP relaxed 30 defect structures with PBEsol, and then, with r²SCAN, the best at each charge that the defect held. A relaxation stops, often at its first step in the second functional, once it is predicted to gain under 4 meV more in the first or 8 meV in the second, and that gain is counted. One that runs out of steps may have up to 50 meV left. The size correction (after Kumagai and Oba) uses a static permittivity of 4.4 to 4.6 by axis.", "The remaining notes are on the crystal's structure and ground state.", "The gap in r²SCAN is typically 20 to 30% too narrow, by our tests."], "caution": "Some of these results are doubtful; see the notes after them.", "values": {"stable_charges": null, "transition_levels": null}, "structure": {"cell": {"a": 4.923, "c": 5.418}, "sites": [["Si", "3a", 0.4693, 0, "2/3"], ["O", "6c", 0.1448, 0.7315, 0.5483]], "relaxed_in": "r²SCAN", "starting_structure": "a measured one from the Crystallography Open Database"}, "ground_state": {"method": "r²SCAN", "program": "our DFT code", "energy_above_hull_meV_per_atom": 0, "magnetic_order": "none"}, "notes_on_the_results": {"notes": ["The defect's levels aren't settled, since at a charge of +3, +2 and +1 the whole cell rearranged. Started from the same rearrangement, the perfect supercell gains nothing that matters in PBEsol, so the rearrangement is the defect's own, and reaches too far for this cell. The study goes on without counting those runs of the defect, so none of the numbers below is settled.", "VASP then relaxed the perfect cell and eight of the defect's structures in HSE06, on the same lattice. The perfect cell's atoms moved by up to 0.02 Å, which gained 0.05 eV, and the defect's structures were given the same moves beforehand. The valence-band top is the perfect cell's highest level, moved by r²SCAN's step from its k-point to the true top. The gap of 7.81 eV is HSE06's by our DFT code on r²SCAN's structure, plus the 0.03 eV by which relaxing widened it at the cell's k-point.", "As the Fermi level rises through the gap, the defect's charge goes from +3 to +1, then 0, then −1. (+3/+1) lies 0.26 eV above the valence-band top and 7.55 eV below the conduction-band bottom. It takes more than one electron at once (negative U), and there the charge +2 lies 0.73 eV higher. (+1/0) lies 1.59 eV above the valence-band top and 6.22 eV below the conduction-band bottom. (0/−1) lies 1.62 eV above the valence-band top and 6.19 eV below the conduction-band bottom.", "Counting from the valence-band top, the study from r²SCAN's energies, in HSE06's gap of 7.78 eV on r²SCAN's structure, has (+3/+1) at 0.23 eV; (+1/0) unsettled at 0.32 eV; (0/−1) at 2.79 eV. That study's energy at a charge of 0 isn't plain r²SCAN's, whose self-interaction tends to spread a carrier. The trapped hole's energy is taken from its orbital, as calculated in the same structure without that carrier.", "At a charge of −1, it has 4 O at 2.07 Å, where Si had 4 O at 1.61 Å. At a charge of 0, with one unpaired electron and 86% of the atoms' spin on one O, it has 3 O at 2.02 to 2.08 Å, where Si had 4 O at 1.61 Å (of which 1 O is now 2.61 Å away), and lies 1.2 Å off the site, and one O atom has moved 0.8 Å away from the defect's site. At a charge of +1, it has 3 O at 2.01 to 2.30 Å, where Si had 4 O at 1.61 Å (of which 1 O is now 2.63 Å away), and lies 1.6 Å off the site, and 2 O atoms have moved 0.9 to 1.1 Å off their sites, and two O have formed a bond of 1.47 Å. At a charge of +3, it has 5 O at 2.05 to 2.41 Å, where Si had 4 O at 1.61 Å (of which 1 O is now 2.84 Å away), and lies 2.0 Å off the site, and one O atom has moved 1.4 Å off its site, and two O have formed a bond of 1.43 Å.", "The defect's own relaxation in HSE06 gained 0.06 eV at +3, 0.11 eV at +2, 0.04 eV at +1, 0.03 eV at 0 and 0.01 eV at −1. With self-interaction taken out, the study in r²SCAN traps a hole 2.79 eV from the valence-band top, at a charge of 0. Methods can differ by half an eV or more on such a carrier, even on one structure.", "At a charge of 0 the defect can capture an electron from the conduction-band bottom, which frees 6.19 eV. Its luminescence isn't settled, since its levels aren't, so these numbers are only for information. The atoms then move, by 10.7 amu^½ Å in mass-weighted distance, and give 2.61 eV to phonons, so the emission peaks at 3.58 eV. Of that relaxation, 0.44 eV is the correction for the cell's size, mostly for the ions' polarisation beyond it. The motion and its forces are only those within the cell. By the forces that set off that motion, the phonons' mean energy is 64 meV, and so the Huang–Rhys factor is 41. That makes the band 0.96 eV wide at half its height in the cold, and 1.05 eV at 300 K. The two states' parabolas cross 1.2 eV up, which is the classical barrier to capture without light. Any error in HSE06's gap passes into these energies.", "At a charge of +3, +2 and +1 at least one starting structure didn't settle, or rearranged the whole cell, and is left out. That near the valence-band top, and at so high a charge, (+3/+1) may not lie in the gap at all, given the error of the correction for the cell's size.", "These further numbers aren't settled. States at a charge of +2 and +1 aren't counted, since the whole cell rearranged before the hybrid's own relaxation. If they are counted, then by HSE06's own states, at +3, +2, +1, 0 and −1, (+2/+1) lies 0.66 eV above the valence-band top, and the uncounted state at a charge of +1 misses being stable by 0.16 eV.", "At a charge of +3 it has moved so far that it is really an interstitial beside a vacancy. This Y has no valence electron left to give once the defect's charge is −1, so at +1 and +3 the further holes are on the host's atoms. Only the nearest neighbours are listed, so longer bonds may be left out.", "No functional gave this defect settled charges or levels, so there are none to compare."]}, "run_times": {"this_property": ["Our DFT code, r²SCAN single point (9 atoms, 5×5×5 k-mesh): 3 s on 4 vCPUs (AMD EPYC).", "Our DFT code, HSE06 single point with band energies (9 atoms, 4×4×4 k-mesh, bands at 3 k-points): 11 s on 16 vCPUs (AMD EPYC).", "Our DFT code, r²SCAN single point with band energies (9 atoms, 180 k-points, bands at 4 k-points): 4 s on 4 vCPUs (AMD EPYC).", "Our DFT code, r²SCAN DFPT Γ-point phonons, permittivity and Born charges with their ground state (9 atoms, 5×5×5 k-mesh, further k-points of its own for the field's response): 11 s on 16 vCPUs (AMD EPYC).", "pydefect, finite-size charge corrections, 46 runs: 2 to 4 s each on 4 vCPUs, summing to 1.9 min.", "Its runs, timed or not, include those on the perfect crystal, and the semilocal search for the defect's structures."]}}